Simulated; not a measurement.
{"formula": "PdSb", "space_group": "P6_3/mmc", "property": "Mössbauer parameters", "of": {"nucleus": "121Sb"}, "method": {"name": "r²SCAN", "program": "dft", "known_error": "In our tests its isomer shifts missed 16 measured ones by 0.5 mm/s on average, and its quadrupole couplings missed 83 measured ones of various elements, three of them Sb's, by 10% in the median."}, "notes": ["The parameters are for atoms at rest. The coupling is eQVzz, for a tabulated quadrupole moment Q of −543 mb (Stone, IAEA, INDC(NDS)-0833, 2021).", "The isomer shift is against InSb, from the density at the nucleus by a straight line that is fitted to measured shifts. In our tests that line put InSb itself at +0.47 mm/s, and not at zero. How well it ranks similar crystals hasn't been tested.", "Spin–orbit coupling is left out, which can move the gradients at and beside Sb. In our tests it moved some heavy elements' by next to nothing, and Bi's in Bi₂Se₃ by over half."], "values": {"sites": {"Sb": {"isomer_shift_mm_per_s": -0.74, "quadrupole_coupling_mm_per_s": -2.26, "Vzz_1e21_V_per_m2": 5.16, "asymmetry": 0, "Vzz_axis": "along c"}}}, "structure": {"cell": {"a": 4.11, "c": 5.641}, "sites": [["Pd", "2a", 0, 0, 0], ["Sb", "2c", "1/3", "2/3", 0.25]], "relaxed_in": "r²SCAN", "starting_structure": "a measured one from the Crystallography Open Database"}, "ground_state": {"method": "r²SCAN", "program": "dft", "energy_above_hull_meV_per_atom": 0, "magnetic_order": "none"}, "notes_on_the_results": {"notes": ["By Löwdin's projections, Sb's valence shell holds 1.70 s and 3.28 p electrons, of which the p orbital along the axis of Vzz holds 1.07 electrons, and the two across it 1.11 each on average. These counts move charge from anions to cations, so they compare only between sites with like neighbours, and to about 0.03 electron. So small an imbalance says little about the gradient. In a few test crystals an s electron was worth about −19 mm/s of shift, and a p electron +1."]}, "run_times": {"this_property": ["r²SCAN single point with electric field gradients (4 atoms, 14,580 k-points): 9 s on 16 vCPUs (AMD EPYC).", "r²SCAN single point with electric field gradients (4 atoms, 6,000 k-points): 8 s on 4 vCPUs (AMD EPYC).", "r²SCAN single point (4 atoms, 3,072 k-points): 9 s on 4 vCPUs (AMD EPYC).", "Together these used 3.5 vCPU-minutes."]}}